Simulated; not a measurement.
{"step": "H in the O vacancy + H on a nearby anion → the vacancy + H₂, in a cell of charge +2", "site": "a vacancy of O", "place": "6.6 Å into the amorphous InGaZnO₄ from interface 2, amorphous InGaZnO₄ over amorphous Al₂O₃", "stack": "amorphous Al₂O₃ on amorphous InGaZnO₄", "series": ["the reactions of one O vacancy (at O95, a vacancy of O) in a stack of amorphous Al₂O₃ on amorphous InGaZnO₄, by the reagent", "the step H in the O vacancy + H on a nearby anion → the vacancy + H₂, in a cell of charge +2, at the O vacancy of amorphous InGaZnO₄ in a stack of amorphous Al₂O₃ on amorphous InGaZnO₄, by its depth at interface 2, amorphous InGaZnO₄ over amorphous Al₂O₃", "H in the O vacancy + H on a nearby anion → the vacancy + H₂, in a cell of charge +2, at the vacancy that O95 leaves in a stack of amorphous Al₂O₃ on amorphous InGa₃Zn₂O₈, and in stacks made from the same glass, by the channel's share of In among In and Ga"], "model": "The clean cell has 270 atoms and is 11.0 × 11.0 Å in the plane. It repeats 14 Å of amorphous InGaZnO₄ and 11 Å of amorphous Al₂O₃, with no vacuum. The periodic stack has 14 Å of amorphous InGaZnO₄ and 11 Å of amorphous Al₂O₃, with two abrupt interfaces and no hydrogen. Both glasses were melted and quenched together, with walls to keep their cations from mixing, on the learned potential NEP89, and then annealed on the learned potential PET-MAD, while a restraint kept the layers from polarising along the normal. This one was chosen from 8 that r²SCAN relaxed, by their energies, gaps, built-in fields and odd coordinations. r²SCAN aged it by keeping whichever of 630 local disturbances lowered it, and relaxed its atoms and its period at a fixed area. The disorder of so small a cell leaves a built-in field of about 0.4 V/nm in the amorphous InGaZnO₄, in r²SCAN. It is one model of many possible local structures.", "method": "Plane-wave PAW DFT in our DFT code, with waves that fade out about a cutoff of 510 eV and end at 561, the one k-point (¼, ¼, ¼) and 0.01 eV of Gaussian smearing. A model of springs sketched routes for this step, with its possible partners and the sides from which they meet. A learned potential followed those, and proposed 4 routes. The meta-GGA r²SCAN took a single point at each one's top, and relaxed the ends of each, with all atoms free in a fixed lattice. It ran a climbing-image nudged elastic band of five inner images on 2 of them, and the one with about the lowest top is given, with a preference for the named bonds and for low ends. The screened hybrid HSE06 then relaxed that route's ends and band again. The values in the double range-separated hybrid HISS are single points on HSE06's structures. A charge's periodic images are removed by this study's own solution of Komsa and Pasquarello's model for layered dielectrics. A band edge is the bulk's in the same functional, lined up by the potential in its layer. Every functional's start, top and end were solved with a search for lower electronic states. This is one step at one site of one model, and another mechanism can be lower. The energies have no vibrations, tunnelling or temperature.", "known_errors": "Against 10 measured activation energies of H₂'s reaction with dangling bonds and of the H's loss, with zero-point terms, HSE06 was 0.35 eV off on average (16% of their size). That missed our marks, but beat predicting no change between like cases. The others' mean misses were: HISS 0.36 eV (17%), r²SCAN 0.39 eV (18%). At the Si and Ge of a channel, its barriers counted from H₂ in the gas were on average 0.33 eV too low (21%), and its energies to free an H atom 0.48 eV too high (18%). Some of the measured barriers count from H₂ dissolved in the oxide, which could move that first error by 0.1 eV (6%) either way. Those are all in Si, SiGe, SiC or SiO₂, and no other material's, passivant's or step's energy was checked. In 162 cases drawn at random, a wider search from another seed found a top over 0.1 eV lower in r²SCAN for 11, by up to 1.05 eV (65% of its barrier). In 124 cases, VASP's r²SCAN barrier on the same structures differed by 0.01 eV on average (0.9%).", "notes": ["In r²SCAN another route's start, with the reactants placed otherwise, lies 1.08 eV under this one's, so the barrier from there is that much higher.", "The two paths differ in whether In38–O138 changes, so some of the functionals' spread may come from that."], "conventions": "The reaction energy is the end's less the start's. Each is this route's own local minimum, with the reactants or the products side by side, and their lowest form can lie well under it. Atoms keep their numbers in the clean stack, but for added ones and the site's own H, which follow those, and z runs across the layers. Each near atom is given in one periodic image, so a bond may cross the cell's edge. An IAO charge is an atom's charge in our DFT code's intrinsic atomic orbitals. This thin cell's gap is wider than the bulk's, so it can hold a carrier on atoms that it would leave in a thick layer.", "bonds_in_HSE06": {"broken": ["Ga3–O74", "In23–H271", "In33–O242", "In38–O138", "Zn57–O140", "Zn60–H271", "O238–H272"], "formed": ["In30–O242", "Zn53–O74", "Zn58–O238", "Zn60–O81", "Zn60–O218", "H271–H272"]}, "barrier_eV": {"HSE06": 0.36, "HISS": 0.48, "r²SCAN": 0.18}, "reverse_barrier_eV": {"r²SCAN": 0.51}, "reaction_energy_eV": {"HSE06": -0.32, "HISS": -0.48, "r²SCAN": -0.33}, "agreement_of_the_functionals": {"spread_of_the_barrier": "0.30 eV, or 83% of HSE06's barrier", "all_give_the_reaction_energy_one_sign": true}, "paths": {"HSE06": {"distance_along_it_angstrom": [0.0, 1.21, 2.66, 3.99, 5.07, 6.15, 7.49], "uncorrected_energy_eV": [0.0, 0.12, 0.45, -0.08, -0.11, -0.12, -0.27], "lengths_angstrom": {"Ga3–O74": [2.03, 2.02, 2.02, 2.04, 2.05, 2.08, 2.59], "Ga13–H271": [2.77, 2.67, 2.92, 2.71, 2.8, 2.69, 2.85], "Ga17–H271": [3.32, 3.08, 2.84, 2.59, 2.63, 2.92, 3.02], "In23–H271": [1.98, 2.03, 2.3, 2.65, 2.64, 2.64, 3.16], "In30–O242": [3.37, 2.79, 2.29, 2.24, 2.26, 2.37, 2.35], "In33–O242": [2.38, 2.68, 3.05, 3.11, 3.14, 3.04, 3.07], "In38–O138": [2.44, 2.43, 2.48, 2.57, 2.59, 2.58, 2.81], "Zn53–O74": [3.0, 3.14, 3.19, 3.07, 3.0, 2.78, 2.04], "Zn57–O140": [2.09, 2.12, 2.22, 2.64, 2.79, 2.4, 2.68], "Zn58–O238": [2.41, 2.46, 2.14, 2.01, 2.0, 2.01, 2.02], "Zn60–O81": [3.02, 3.08, 3.1, 2.86, 2.81, 2.64, 2.3], "Zn60–O218": [3.17, 3.33, 3.49, 3.25, 3.21, 2.44, 2.09], "Zn60–H271": [1.69, 1.67, 1.83, 2.04, 2.04, 2.28, 2.69], "O238–H272": [0.99, 1.0, 1.25, 2.3, 2.37, 2.49, 2.46], "H271–H272": [1.96, 1.91, 0.77, 0.77, 0.76, 0.75]}}, "r²SCAN": {"distance_along_it_angstrom": [0.0, 1.52, 2.69, 3.99, 5.31, 6.2, 7.2], "uncorrected_energy_eV": [0.0, 0.04, 0.26, -0.22, -0.16, -0.21, -0.28], "lengths_angstrom": {"Ga3–O74": [2.03, 2.02, 2.02, 2.04, 2.06, 2.22, 2.56], "Ga13–H271": [2.71, 2.59, 2.87, 2.68, 2.71, 2.61, 2.82], "Ga17–H271": [3.3, 3.0, 2.86, 2.61, 2.87, 2.91, 3.03], "In23–H271": [2.0, 2.05, 2.33, 2.65, 2.63, 2.6, 3.14], "In30–O242": [3.34, 2.63, 2.31, 2.26, 2.34, 2.39, 2.36], "In33–O242": [2.37, 2.69, 2.97, 3.04, 3.0, 2.96, 2.99], "Zn53–O74": [3.01, 3.21, 3.23, 3.1, 2.94, 2.45, 2.06], "Zn57–O140": [2.09, 2.12, 2.2, 2.54, 2.37, 2.36, 2.56], "Zn58–O238": [2.4, 2.42, 2.14, 2.01, 2.02, 2.02, 2.03], "Zn60–O81": [3.03, 3.1, 3.14, 2.87, 2.77, 2.47, 2.29], "Zn60–O218": [3.22, 3.43, 3.51, 3.24, 2.85, 2.17, 2.09], "Zn60–H271": [1.66, 1.67, 1.8, 2.03, 2.06, 2.56, 2.71], "O238–H272": [1.0, 1.0, 1.24, 2.27, 2.47, 2.45, 2.44], "H271–H272": [1.95, 1.87, 0.98, 0.76, 0.77, 0.75, 0.76]}}}, "hydrogen's_vibrations_in_r²SCAN": {"moving_atoms_with_all_others_held": ["H271", "H272"], "harmonic_modes_per_cm": {"start": [704, 876, 1052, 1074, 1445, 2985], "top": ["535i", 676, 692, 1235, 1291, 1798], "end": [271, 319, 577, 611, 664, 4109]}, "zero_point_energy_to_add_eV": {"barrier": {"H": -0.152, "D": -0.107}, "reverse_barrier": {"H": -0.053, "D": -0.038}, "reaction_energy": {"H": -0.098, "D": -0.07}}}, "rates": {"about": "Estimates as (kT/h) exp(−barrier/kT), with any zero-point term above, and with no entropy or tunnelling. They are for atoms that already lie as at that end, so the supply of a reactant isn't in them. A barrier under 0.15 eV has none, nor has a path with no top between its ends, or an end that is held or that lies over a dip. The isotope ratio is from the harmonic partition functions of the modes above. An error of 0.1 eV is a factor of 18 at 125 °C, and of 6 at 400 °C.", "forward at 125 °C": {"log10_per_second": {"HSE06": 10.3, "HISS": 8.8}, "spread_in_decades": 1.5, "rate_over_that_with_D_for_every_moving_H": 3.7}, "forward at 400 °C": {"log10_per_second": {"HSE06": 11.6, "HISS": 10.7}, "spread_in_decades": 0.9, "rate_over_that_with_D_for_every_moving_H": 2.2}, "reverse at 125 °C": {"log10_per_second": {"r²SCAN": 7.1}, "spread_in_decades": 5.7, "rate_over_that_with_D_for_every_moving_H": 2.6}, "reverse at 400 °C": {"log10_per_second": {"r²SCAN": 9.7}, "spread_in_decades": 3.3, "rate_over_that_with_D_for_every_moving_H": 2.2}}, "electrons_in_HSE06": {"gap of amorphous InGaZnO₄, eV": 2.62, "start": {"iao_charges": {"H271": -0.38, "H272": 0.39, "Ga17": 1.05, "Ga13": 1.06, "Zn60": 1.49, "In23": 1.07, "O238": -0.76}}, "top": {"iao_charges": {"H271": -0.3, "H272": 0.25, "Ga17": 1.04, "Ga13": 1.05, "Zn60": 1.51, "In23": 1.16, "O238": -0.84}}, "end": {"iao_charges": {"H271": 0.07, "H272": -0.05, "Ga17": 1.04, "Ga13": 1.09, "Zn60": 1.53, "In23": 1.22, "O238": -0.9}}}, "ends_in_HSE06": {"start": [{"atom": "H271", "bonds_angstrom": {"Zn60": 1.686, "In23": 1.984}, "bond_angles_degrees": [103.3]}, {"atom": "H272", "bonds_angstrom": {"O238": 0.994}}, {"atom": "Ga17", "bonds_angstrom": {"O64": 1.776, "O243": 1.784, "O131": 1.865, "O238": 1.945}, "bond_angles_degrees": [84.9, 92.2, 94.4, 109.4, 113.5, 146.4]}, {"atom": "Ga13", "bonds_angstrom": {"O258": 1.821, "O245": 1.839, "O85": 1.881, "O129": 1.893}, "bond_angles_degrees": [101.2, 102.2, 102.6, 105.0, 117.1, 125.9]}, {"atom": "Zn60", "bonds_angstrom": {"H271": 1.686, "O140": 1.987, "O68": 2.008, "O129": 2.053}, "bond_angles_degrees": [91.4, 95.2, 98.7, 106.5, 126.9, 130.1]}, {"atom": "In23", "bonds_angstrom": {"H271": 1.984, "O258": 2.057, "O127": 2.173, "O140": 2.2, "O227": 2.232, "O232": 2.259}}, {"atom": "O238", "bonds_angstrom": {"H272": 0.994, "Ga17": 1.945, "Ga19": 1.945}, "bond_angles_degrees": [98.4, 109.8, 116.1]}], "end": [{"atom": "H271", "bonds_angstrom": {"H272": 0.754}}, {"atom": "H272", "bonds_angstrom": {"H271": 0.754}}, {"atom": "Ga17", "bonds_angstrom": {"O64": 1.795, "O243": 1.819, "O238": 1.886, "O131": 1.899}, "bond_angles_degrees": [87.8, 89.0, 93.5, 106.6, 129.8, 135.1]}, {"atom": "Ga13", "bonds_angstrom": {"O258": 1.828, "O245": 1.83, "O85": 1.868, "O129": 1.877}, "bond_angles_degrees": [99.8, 101.9, 105.4, 105.9, 111.1, 130.4]}, {"atom": "Zn60", "bonds_angstrom": {"O140": 1.905, "O129": 2.029, "O68": 2.032, "O218": 2.09, "O81": 2.296}}, {"atom": "In23", "bonds_angstrom": {"O258": 2.043, "O140": 2.051, "O232": 2.177, "O127": 2.182, "O227": 2.196}}, {"atom": "O238", "bonds_angstrom": {"Ga19": 1.873, "Ga17": 1.886, "Zn58": 2.021}, "bond_angles_degrees": [90.1, 98.2, 100.1]}]}, "near_atoms_in_HSE06_angstrom": {"start": {"H272": [0.01, -0.45, -0.61], "H271": [-0.76, -0.19, 1.17], "O238": [0.63, 0.28, -0.88], "Ga17": [2.33, 0.35, 0.07], "O126": [-1.11, -1.72, -1.0], "In23": [-1.43, 1.67, 1.05], "O232": [-2.52, 0.83, -0.74], "Ga16": [-1.89, -0.37, -1.98], "Zn60": [-1.9, 2.15], "Ga19": [1.32, -0.06, -2.67], "Zn58": [0.97, 2.66, -1.04], "O258": [0.05, 1.98, 2.44], "O64": [2.82, -1.22, 0.75], "O227": [-0.85, 2.96, -0.67], "O243": [2.29, 2.12, 0.29], "O140": [-3.05, 0.67, 2.16], "O116": [-0.69, 0.07, -3.33], "O263": [0.33, -2.75, 2.04], "O131": [3.08, -0.06, -1.59], "Ga13": [0.37, 0.59, 3.58], "In35": [0.18, -3.27, -1.68], "Zn52": [-2.41, -2.94, -0.07], "Ga4": [-2.71, 2.69, -1.29], "O129": [-0.77, -0.89, 3.86], "O245": [2.01, -0.23, 3.46], "Zn57": [-4.24, 1.11, 0.51], "O68": [-3.28, -2.3, 1.56], "O127": [-3.19, 2.87, 0.62], "In30": [-3.77, 1.09, 4.05], "In33": [4.3, 2.87, 0.84], "O85": [0.48, 1.45, 5.25], "Ga1": [-3.24, -3.75, 2.75], "Zn53": [-2.29, -1.63, 5.15], "O81": [-2.03, -3.24, 4.13], "Zn43": [2.19, -0.97, 5.4], "O218": [-3.97, -0.92, 4.55], "O242": [5.08, 0.72, 1.48], "In38": [2.25, -4.92, 4.45], "O74": [-0.71, -3.62, 6.74], "O138": [1.83, -4.49, 6.82], "Ga3": [0.18, -5.43, 6.87]}, "top, those over 0.1 Å from the start": {"H272": [0.0, 0.0, 0.0], "H271": [-0.33, -0.25, 0.87], "O238": [0.65, 0.53, -0.93], "O126": [-1.19, -1.84, -1.01], "In23": [-1.35, 1.81, 1.02], "O232": [-2.41, 0.86, -0.77], "Zn60": [-1.43, -1.25, 1.94], "O258": [0.17, 1.91, 2.36], "O64": [2.75, -1.1, 0.87], "O243": [2.39, 2.2, 0.27], "O140": [-2.54, 0.43, 2.02], "O263": [0.19, -2.71, 2.11], "Zn52": [-2.45, -3.1, -0.11], "Zn57": [-4.05, 0.9, 0.46], "O68": [-3.15, -2.39, 1.58], "In30": [-3.78, 0.97, 3.65], "In33": [4.36, 3.01, 0.79], "O85": [0.37, 1.45, 5.22], "Ga1": [-3.17, -3.84, 2.75], "Zn53": [-2.33, -1.58, 4.95], "O218": [-4.02, -1.01, 4.27], "O242": [5.71, 0.54, 1.98]}, "end, those over 0.1 Å from the start": {"H272": [-0.34, -0.64, 0.88], "H271": [-0.09, -1.24, 1.27], "O238": [0.57, 0.61, -1.03], "Ga17": [2.13, 0.39, 0.01], "O126": [-1.12, -1.84, -1.11], "In23": [-1.35, 1.65, 0.97], "Ga16": [-1.73, -0.37, -1.95], "Zn60": [-2.26, -1.29, 2.86], "Zn58": [0.95, 2.59, -1.19], "O258": [0.3, 1.6, 2.17], "O64": [2.79, -1.09, 0.79], "O243": [2.36, 2.18, 0.24], "O140": [-2.49, 0.49, 2.22], "O263": [0.51, -2.87, 2.03], "Ga13": [0.46, 0.4, 3.54], "In35": [0.28, -3.23, -1.77], "O129": [-0.58, -1.1, 3.98], "O245": [2.12, -0.37, 3.56], "Zn57": [-4.27, 1.07, 0.3], "O68": [-3.31, -2.44, 1.55], "O127": [-3.2, 2.76, 0.63], "In30": [-3.81, 1.0, 3.74], "O85": [0.35, 1.42, 5.11], "Ga1": [-3.25, -3.98, 2.62], "Zn53": [-2.0, -2.05, 5.5], "O81": [-1.99, -3.3, 3.93], "Zn43": [2.34, -1.18, 5.42], "O218": [-3.69, -1.07, 4.37], "O242": [5.76, 0.5, 1.94], "In38": [2.3, -5.07, 4.29], "O74": [-0.94, -3.35, 6.65], "O138": [1.64, -4.49, 6.96], "Ga3": [0.22, -5.65, 6.9]}}, "other_routes_in_r²SCAN": ["Its top lies 0.25 eV over the given one's."], "in_a_second_code_eV": {"about": "r²SCAN single points on the same structures, over the start and uncorrected.", "VASP 6.6.1": {"top": 0.27, "end": -0.21}, "our DFT code": {"top": 0.26, "end": -0.28}}, "run_times": ["r²SCAN relaxation in our DFT code (270 atoms): 71 s on 16 vCPUs (AMD EPYC).", "r²SCAN single point with a search for lower states in our DFT code, 4 runs (270 to 271 atoms): 135 to 292 s each on 16 vCPUs (AMD EPYC, Intel Xeon).", "searches for saddles and their ends with a learned potential, and not DFT (271 atoms): 81 s on one shared H100.", "r²SCAN single point in our DFT code, 4 runs (271 atoms): 46 to 148 s each on 16 vCPUs (AMD EPYC, Intel Xeon).", "r²SCAN relaxation of a reaction's end in our DFT code, 8 runs (271 atoms): 103 to 290 s each on 16 vCPUs (AMD EPYC, Intel Xeon).", "r²SCAN elastic band in our DFT code, 2 runs (271 atoms): 1,569 to 2,911 s each on 16 vCPUs (AMD EPYC, Intel Xeon).", "HSE06 relaxation in our DFT code (270 atoms): 19 s on one H200.", "HSE06 single point with a search for lower states in our DFT code, 4 runs (270 to 271 atoms): 35 to 36 s each on one H200.", "HSE06 relaxation of a reaction's end in our DFT code, 2 runs (271 atoms): 14 to 26 s each on one H200.", "HSE06 elastic band in our DFT code (271 atoms): 132 s on one H200.", "HISS single point with a search for lower states in our DFT code, 3 runs (271 atoms): 50 to 100 s each on one H200.", "HISS single point with a search for lower states in our DFT code (270 atoms): 63 s on one H100.", "r²SCAN displacements of hydrogen in our DFT code, 3 runs (271 atoms): 250 to 621 s each on 16 vCPUs (AMD EPYC, Intel Xeon)."]}